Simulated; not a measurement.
{"formula": "GdV2Al20", "space_group": "Fd-3m", "property": "surface energy and work function", "of": {"face": "(1 1 0)", "termination": "half a plane of VAl, with 2 Al at 0.17 Å beneath it as cut"}, "method": {"name": "r²SCAN on a slab", "program": "dft", "known_error": "In our r²SCAN tests on four faces of Fe and Ni, work functions were 0.25 to 1.0 eV too low, and Fe's mean surface energy matched measurement; other magnets' are untested."}, "notes": ["The slab was started in the crystal's magnetic order, and no other was tried at the face.", "The surface stress is rough: in our test on one face of a metal, it went from 0.8 to 1.9 N/m with the mesh and the thickness.", "The moments are sizes, for each element's outermost atoms, however deep those lie. Each is within a sphere whose radius is about 0.4 of its atom's shortest bond, so a change in that bond at the face changes the value by that alone.", "The cut leaves half of one plane on each side, and a face that ends in a whole plane can have very different values.", "The slab is bare and stoichiometric. A learned potential (PET-OMat, with Tb for Gd) chose its cut and starting positions, from which r²SCAN relaxed it. A reconstruction may have been missed, and no other thickness was tried.", "The remaining notes are on the crystal's structure and ground state.", "r²SCAN can choose the wrong magnetic order in a metal."], "caution": "The crystal's structure or ground state is in some doubt; see the notes after the results.", "values": {"surface_energy_J_per_m2": 1.3, "work_function_eV": 4.25, "tensile_surface_stress_averaged_over_directions_N_per_m": 2.4, "outer_atoms_move_out_from_slab_middle_A": {"V": -0.02, "Al": -0.32}, "moment_within_spheres_of_topmost_atoms_μB": {"Gd": 7.1}, "their_moment_within_spheres_in_the_crystal_μB": {"Gd": 7.06}}, "structure": {"origin_choice": 2, "cell": {"a": 14.405}, "sites": [["Gd", "8a", 0.125, 0.125, 0.125], ["V", "16d", 0.5, 0.5, 0.5], ["Al", "16c", 0, 0, 0], ["Al", "48f", 0.4869, 0.125, 0.125], ["Al", "96g", 0.0588, 0.0588, 0.3257]], "relaxed_in": "r²SCAN", "starting_structure": "a calculated one from the Open Quantum Materials Database", "slab": {"atoms": 184, "thickness_A": 20.4, "surface_cell": {"a": 10.19, "b": 14.41, "gamma": 90.0}}}, "ground_state": {"method": "r²SCAN", "program": "dft", "energy_above_hull_meV_per_atom": 0, "magnetic_order": "antiferromagnetic", "kind_of_order_is_decided_in_this_method": false}, "notes_on_the_results": {"notes": ["The cut breaks 38.2 Al–Al (2.68 to 3.08 Å), 8.2 V–Al (2.55 to 2.78 Å) and 6.8 Gd–Al (3.12 to 3.19 Å) bonds per nm², for the two new faces together.", "Another cut of this face gives 1.3 J/m², as the mean of its two sides.", "Another cut of this face gives 1.32 J/m², as the mean of its two sides.", "The remaining notes are on the crystal's structure and ground state.", "The magnetic order is undecided, since the lowest states are too close to rank with confidence."]}, "run_times": {"this_property": ["The learned potential PET-OMat, first guess at the structure, which DFT may not use (92 atoms): 11 s on 4 vCPUs (AMD EPYC).", "The learned potential PET-OMat, screening and relaxations of candidate slabs, 5 runs: from 8 s (at most 96 atoms) to 4.4 min (at most 200 atoms, 4 faces) on 16 vCPUs, summing to 9.5 min.", "r²SCAN relaxation in a fixed cell, 5 runs (184 atoms, 12 k-points, spin-polarised, cell with vacuum): from 9.7 min to 15 min (both of those: 5 steps) on 32 vCPUs (Intel Xeon), summing to 65 min.", "r²SCAN relaxation in a fixed cell, 2 runs (92 atoms, 16 k-points, spin-polarised, cell with vacuum, 5 steps): 4.3 to 5.8 min each on 16 vCPUs.", "r²SCAN single point, 5 runs (184 atoms, 24 k-points, spin-polarised, cell with vacuum): 11 to 20 min each on 32 vCPUs (Intel Xeon), summing to 76 min.", "r²SCAN single point, 5 runs (92 atoms, spin-polarised): from 2.8 min (180 k-points) to 11 min (36 k-points, cell with vacuum) on 16 vCPUs, summing to 30 min.", "Together these used 89 vCPU-hours.", "These runs were for 7 cuts of its faces together."]}}